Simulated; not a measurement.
{"series": "Al in place of the Si on the dangling bonds in a stack of SiO₂ on Si(001)", "what_changes": "the site", "about": "These values are gathered from the members' own records, and the series may have further members that aren't given here. A pair of members is compared in the methods that have both. The methods disagree on it if two put it in opposite orders, each by more than any stated margin, and it's otherwise too close to tell if one is within that margin. Signs are counted likewise. A percentage is null where the mean size is within the margin. Agreement between methods doesn't show that they're right.", "quantities": [{"quantity": "the energy that passivation takes up, in eV, with atoms exchanged with their elements and the Fermi level at mid-gap in Si", "methods_and_checks": ["Plane-wave PAW DFT, with waves that fade out about a cutoff of 510 eV and end at 561, the one k-point (¼, ¼, ¼) and 0.01 eV of Gaussian smearing. The meta-GGA r²SCAN and the screened hybrid HSE06 each relaxed all the atoms, at a fixed lattice. The learned potential PET-MAD proposed the forms. Each defect is in its lowest held charge, and a group such as OH is whole unless a note says otherwise. A layer's band edges are calculated apart, in the same functional on a k-mesh, and lined up by the potential at its inner atoms. They are the bulk material's, and lack a thin layer's confinement, though a monolayer's are those of the lone sheet. A crystal's have r²SCAN's shift from spin–orbit coupling, which nothing else has, and a glass's lie in the tails of its bands. Against 10 measured activation energies of H₂'s reaction with dangling bonds and of the H's loss, with zero-point terms, HSE06 was 0.35 eV off on average (16% of their size). That missed our marks, but beat predicting no change between like cases. The others' mean misses were: HISS 0.36 eV (17%), r²SCAN 0.39 eV (18%). At the Si and Ge of a channel, its barriers counted from H₂ in the gas were on average 0.33 eV too low (21%), and its energies to free an H atom 0.48 eV too high (18%). Some of the measured barriers count from H₂ dissolved in the oxide, which could move that first error by 0.1 eV (6%) either way. Those are all in Si, SiGe, SiC or SiO₂, and no other material's, passivant's or step's energy was checked. r²SCAN's anharmonic X–H stretches were on average 2.6% from 12 measured ones, some of them on free surfaces. That failed our check, as it did no better between like cases than predicting no change. Against 10 measured levels of dangling bonds at Si and SiC under SiO₂, HSE06 was 0.58 eV off on average (28% of the gap). That failed our check, as it did no better between like cases than predicting no change. On Si its +1/0 levels were on average 0.31 eV too low (28%), and its 0/−1 levels 0.13 eV too high (12%). On SiC those of a C adatom over a second-layer C, which may not be the measured centre, were 2.01 eV too high (62%). Against 46 measured levels of main-group defects in bulk crystals, placed in the middle of such stacks' channels, HSE06 gave a value for 43, and was 0.13 eV off on average (7% of the gap). That missed our marks, but beat predicting no change between like cases. Against 24 measured levels of transition metals placed likewise, HSE06 was 0.18 eV off on average (13% of the gap). That passed our check. Against 9 measured levels in insulators, which are less surely assigned, HSE06 gave a value for 7, and was 0.54 eV off on average (8% of the insulator's calculated gap), mostly too low. That missed our marks, but beat predicting no change between like cases. Against 36 measured valence offsets at insulators, HSE06 was 0.73 eV off on average (36% of their size), mostly too low. That missed our marks, but beat predicting no change between like cases. HSE06's isotropic hyperfine couplings were a median of 22% from 9 measured ones. That missed our marks, but beat predicting no change between like cases. For SiO₂ on Si(001), the HSE06 barrier for holes from Si into amorphous SiO₂, as a mean over its interfaces, is 0.74 eV (17%) under the median of 4 laboratories' measurements. For SiO₂ on Si(001), the HSE06 barrier for electrons from the valence edge of Si into amorphous SiO₂, as a mean over its interfaces, is 0.49 eV (12%) under the median of 2 laboratories' measurements."], "members": [{"member": "a dangling bond on Si, backed by three O, at H139, 3.1 Å into the amorphous SiO₂ from interface 1, Si(001) under SiO₂", "HSE06": -1.7, "HISS": -1.78, "r²SCAN": -1.66}, {"member": "a dangling bond on Si, backed by three Si (a model of the Pb1 centre), at H136, 0.7 Å into the Si from interface 2, Si(001) under SiO₂", "HSE06": -0.22, "HISS": -0.25, "r²SCAN": -0.12}], "agreement": {"margin": 0.05, "all methods": {"on_each_member's_sign": {"agree": 2, "disagree": 0}, "on_each_pair's_order": {"agree": 1, "disagree": 0}}, "HISS against HSE06": {"on_each_member's_sign": {"agree": 2, "disagree": 0}, "on_each_pair's_order": {"agree": 1, "disagree": 0}, "mean_difference": -0.055, "mean_absolute_difference_as_percent_of_the_mean_size": 5.7, "mean_absolute_difference_in_changes_between_members_as_percent_of_their_mean_size": 3.4}, "r²SCAN against HSE06": {"on_each_member's_sign": {"agree": 2, "disagree": 0}, "on_each_pair's_order": {"agree": 1, "disagree": 0}, "mean_difference": 0.07, "mean_absolute_difference_as_percent_of_the_mean_size": 7.3, "mean_absolute_difference_in_changes_between_members_as_percent_of_their_mean_size": 4.1}}}]}